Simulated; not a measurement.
{"formula": "SrMg2S3", "space_group": "P-3m1", "property": "point defect", "of": {"defect": "Sr on Mg's site"}, "method": {"name": "r²SCAN supercell at one k-point, searched from several starting structures in PBEsol, corrected for its size, and set against HSE06's band edges", "program": "VASP 6.6.1, with our DFT code for the band edges and the permittivity, and pydefect 0.10.1 for the correction", "known_error": "This sort of defect wasn't checked systematically, but donors' levels deeper than 0.1 eV were 0.4 eV from measured ones on average, and anion vacancies' 0.6 eV, and localised holes were up to 0.8 eV too deep; formation energies were 0.5 eV off for Schottky and Frenkel pairs, nearly all in halides, and a like calculation of neutral oxygen vacancies was 0.8 eV off."}, "notes": ["Charges from +2 to −2 were calculated, in a supercell of 54 atoms whose images lie 11.6 Å apart. There, at one mean-value k-point, away from Γ, VASP relaxed 17 defect structures with PBEsol, and then, with r²SCAN, the best at each charge that the defect held. A relaxation stops, often at its first step in the second functional, once it is predicted to gain under 4 meV more in the first or 8 meV in the second, and that gain is counted. One that runs out of steps may have up to 50 meV left. The size correction (after Kumagai and Oba) uses a static permittivity of 13.7 to 15.2 by axis.", "An electron that might trap itself beside it wasn't sought. Only the nearest neighbours are listed, so longer bonds may be left out. HSE06 often makes so wide a gap too narrow, by a few tenths of an eV or, in the widest, by over 2 eV, so levels may lie further from one edge or both than is given, and one just inside the true gap may be missed. The edges' error also passes into the formation energies of charged states, and of those with a shallow or localised carrier.", "The remaining notes are on the crystal's structure and ground state.", "The gap in r²SCAN is typically 20 to 30% too narrow, by our tests."], "caution": "Some of these results are doubtful; see the notes after them.", "values": {"host_band_gap_eV": 3.54, "stable_charges": [1, 0], "transition_levels": [{"charges": "+1/0", "above_valence_band_eV": 0.17, "below_conduction_band_eV": 3.37, "kind": "hole localised at the defect"}], "formation_energy_with_fermi_level_at_valence_band_top_eV": {"+1": 0.28, "0": 0.45}, "formation_energy_with_fermi_level_in_mid_gap_eV": 0.45, "growth_for_these_energies": {"favours_the_defect": "most", "chemical_potentials_from_elements_at_0_K_eV": {"Sr": -1.57, "Mg": 0.0}, "in_equilibrium_with": ["the phases into which the crystal would decompose, in its place", "solid MgS from the Materials Project", "solid SrS from the Materials Project"]}, "unpaired_electrons": {"+1": 1, "0": 0}, "capture_of_a_carrier": {"charge_before": 1, "captures": "electron", "zero_phonon_line_eV": 3.37, "relaxation_energy_eV": 0.94, "mean_phonon_energy_meV": 30, "huang_rhys_factor": 31.7, "classical_barrier_to_nonradiative_capture_eV": 1.55, "emission_peak_if_radiative_eV": 2.42, "emission_width_at_300_K_eV": 0.55}}, "structure": {"cell": {"a": 3.875, "c": 9.542}, "sites": [["Sr", "1a", 0, 0, 0], ["Mg", "2d", "1/3", "2/3", 0.3461], ["S", "1b", 0, 0, 0.5], ["S", "2d", "1/3", "2/3", 0.8029]], "relaxed_in": "r²SCAN", "starting_structure": "a calculated one from the Open Quantum Materials Database"}, "ground_state": {"method": "r²SCAN", "program": "our DFT code", "energy_above_hull_meV_per_atom": 76, "magnetic_order": "none"}, "notes_on_the_results": {"notes": ["Aligned by the mean electrostatic potential, HSE06's valence-band top lies 0.43 eV below r²SCAN's, and its conduction-band bottom 0.12 eV above r²SCAN's, whose gap is 2.99 eV with the supercell's settings. Unless it is said below, a deep level stays put while those edges move, so its depth changes by that edge's shift.", "At the level (+1/0) the hole is localised on a pair of S that were 3.62 Å apart. Its energy is taken from the orbital that it empties, in the distorted cell with that orbital filled, since r²SCAN would spread it out, and moves with the valence-band top from r²SCAN to HSE06.", "At a charge of 0, it has 6 S at 2.82 to 2.87 Å, where Mg had 6 S at 2.65 to 2.68 Å. At a charge of +1 the defect has the localised hole. It is shared by two S, which close from 3.62 to 3.11 Å and hold 52% and 28% of its orbital.", "These energies put the crystal 76 meV per atom above its competing phases of other formulas, so it is taken as level with them, which narrows the chemical potentials' range or fixes them.", "At a charge of +1 the defect can capture an electron from the conduction-band bottom, which frees 3.37 eV. The atoms then move, by 3.5 amu^½ Å in mass-weighted distance, and give 0.94 eV to phonons, so the emission peaks at 2.42 eV. Of that relaxation, 0.25 eV is the correction for the cell's size, mostly for the ions' polarisation beyond it. The motion and its forces are only those within the cell. By the forces that set off that motion, the phonons' mean energy is 30 meV, and so the Huang–Rhys factor is 32. That makes the band 0.39 eV wide at half its height in the cold, and 0.55 eV at 300 K. The two states' parabolas cross 1.6 eV up, which is the classical barrier to capture without light. Any error in HSE06's gap passes into these energies. Stiff modes rule the phonons' mean energy, so the Huang–Rhys factor is a lower bound. In our tests in GaN, this method's emission peaks were 0.15 to 0.9 eV too low.", "With the Fermi level at the valence-band top, the formation energy is 1.54 eV at a charge of +2. By these runs that charge is never stable, and in a larger cell the defect may not keep it.", "No growth is in equilibrium with so unstable a crystal. Its own atoms' chemical potentials are on average 0.08 eV higher than those that are used, and one element's may be many times that, which would shift the formation energies, but not the levels."]}, "run_times": {"this_property": ["Our DFT code, r²SCAN single point (6 atoms, 72 k-points): 7 s on 4 vCPUs (Intel Xeon).", "Our DFT code, HSE06 single point with band energies (6 atoms, 50 k-points, bands at 2 k-points): 9 s on 16 vCPUs (AMD EPYC).", "Our DFT code, r²SCAN single point with band energies (6 atoms, 144 k-points, bands at 4 k-points): 8 s on 4 vCPUs (Intel Xeon).", "Our DFT code, r²SCAN DFPT Γ-point phonons, permittivity and Born charges with their ground state (6 atoms, 72 k-points, further k-points of its own for the field's response): 21 s on 4 vCPUs (Intel Xeon).", "pydefect, finite-size charge corrections, 19 runs: 2 to 5 s each on 4 vCPUs (AMD EPYC), summing to 57 s.", "Its runs, timed or not, include those on the perfect crystal, and any on an element, but not those behind its hull of competing phases."]}}